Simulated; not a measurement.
{"formula": "(HNO3)(XeF2)", "space_group": "Pnma", "property": "band gap under pressure", "method": {"name": "r²SCAN+rVV10, from cells of slightly less and more volume with the shape and atoms relaxed, at 0 K", "program": "dft", "known_error": "In our tests of r²SCAN on nine mostly stiff crystals without moments, the gap's dE/d ln V was on average 1.0 eV from the measured one and its dE/dP 7 meV per GPa, though a soft crystal's error per GPa can be many times that."}, "notes": ["Its molecules, chains or layers are only weakly bound to one another, so the modulus, and any slope per GPa, is rough.", "The slopes leave out spin–orbit coupling, which can change them.", "The remaining notes are on the crystal's structure and ground state.", "In a crystal of molecules, the gap in r²SCAN+rVV10 was typically 35 to 45% narrower than by G₀W₀ in our tests."], "caution": "Some of these results are doubtful; see the notes after them.", "structure": {"cell": {"a": 17.206, "b": 5.517, "c": 4.696}, "sites": [["Xe", "4c", 0.0832, 0.25, 0.2192], ["N", "4c", 0.3252, 0.25, 0.1868], ["H", "4c", 0.2573, 0.25, 0.5026], ["O", "4c", 0.2673, 0.25, 0.0388], ["O", "4c", 0.3146, 0.25, 0.4751], ["O", "4c", 0.3922, 0.25, 0.1116], ["F", "4c", 0.0103, 0.25, 0.8914], ["F", "4c", 0.1612, 0.25, 0.5537]], "relaxed_in": "r²SCAN+rVV10", "starting_structure": "a measured one from the Crystallography Open Database"}, "values": {"gap_slope_with_pressure_meV_per_GPa": -36.7, "gap_slope_with_log_volume_eV": 0.57, "least_direct_gap_slope_with_log_volume_eV": 0.35, "hydrostatic_bulk_modulus_GPa": 15.6}, "ground_state": {"method": "r²SCAN+rVV10", "program": "dft", "energy_above_hull_meV_per_atom": 136, "band_gap_eV": 3.27, "band_gap_with_spin_orbit_eV": 3.28, "magnetic_order": "none"}, "notes_on_the_results": {"notes": ["With 2% less and more volume (steps of 0.02 in ln V), and the shape and atoms relaxed, the pressure changes by +0.34 and −0.28 GPa, which is a bulk modulus of 15.6 GPa. Each 1% of volume changes a by 0.30%, b by 0.37% and c by 0.33%.", "The r²SCAN+rVV10 gap changes by −12 meV when squeezed and by +11 meV when stretched, so dE/d ln V is 0.57 eV and dE/dP is −36.7 meV per GPa.", "The least direct gap changes by −7 meV when squeezed and by +7 meV when stretched, so its dE/d ln V is 0.35 eV and its dE/dP is −22.3 meV per GPa.", "A slope of under 1 eV in the volume is within the method's error, so even its sign is unsure."]}, "run_times": {"this_property": ["r²SCAN+rVV10 relaxation in a fixed cell, 8 runs (32 atoms, 100 k-points): from 17 s (1 step) to 77 s (7 steps) on 16 vCPUs (Intel Xeon), summing to 4.9 min.", "r²SCAN+rVV10 single point with band energies, 3 runs (32 atoms, 24 k-points): from 16 s to 22 s (both of those: bands at 49 k-points) on 16 vCPUs (Intel Xeon), summing to 55 s.", "Together these used 94 vCPU-minutes."]}}